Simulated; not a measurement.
{"formula": "MnScInSe3", "space_group": "Cmcm", "property": "magnetic ground state among collinear orders", "method": {"name": "r²SCAN+rVV10", "program": "dft", "known_error": "On insulators without a U in our tests, it told rightly whether a magnet has a net moment or is an antiferromagnet in 124 of 135, missed measured ordered moments by 0.4 μB on average, and gave an order to 9 of 22 that really have none. Its competing phases and elements may have used one too. Put on one zero, their energies agreed within 0.13 meV per atom in nine of ten, but about one magnetic run in fifty ended in another state."}, "notes": ["The moments are spins alone, and a site's is that within a sphere whose radius is about 0.4 of its atom's shortest bond.", "Without a U, the gap in r²SCAN+rVV10 of a compound with moments on an open d shell can be several times too narrow."], "caution": "Some of these results are doubtful; see the notes after them.", "values": {"magnetic_order": "antiferromagnetic", "kind_of_order_is_decided_in_this_method": true, "net_moment_μB_per_formula_unit": 0.0, "site_moments_μB": {"Mn": [4.03, -4.03]}, "list_of_orders": [{"order": "the ground state's order (spins opposed in all of the Mn–Mn pairs at 3.94 Å, none at 5.60 Å and half at 7.21 Å)", "energy_meV_per_magnetic_atom": -92}, {"order": "spins opposed in all of the Mn–Mn pairs at 3.94 Å, half at 5.60 Å and half at 7.21 Å", "energy_meV_per_magnetic_atom": -77}, {"order": "spins opposed in all of the Mn–Mn pairs at 3.94 Å, all at 5.60 Å and half at 7.21 Å", "energy_meV_per_magnetic_atom": -63}, {"order": "spins opposed in none of the Mn–Mn pairs at 3.94 Å, all at 5.60 Å and all at 7.21 Å", "energy_meV_per_magnetic_atom": -60}, {"order": "parallel spins", "energy_meV_per_magnetic_atom": 0}]}, "structure": {"cell": {"a": 3.919, "b": 13.971, "c": 10.567}, "sites": [["Mn", "4c", 0, 0.4426, 0.25], ["Sc", "4a", 0, 0, 0], ["In", "4c", 0, 0.738, 0.25], ["Se", "4c", 0, 0.057, 0.25], ["Se", "8f", 0, 0.3678, 0.0399]], "relaxed_in": "r²SCAN+rVV10", "starting_structure": "a calculated one from the Alexandria database"}, "ground_state": {"method": "r²SCAN+rVV10", "program": "dft", "energy_above_hull_meV_per_atom": 64}, "notes_on_the_results": {"notes": ["By their coarse meshes of k-points, the list's energies can be several meV off.", "Spins are opposed in all of the Mn–Mn pairs at 3.92 Å and in none at 5.52 Å. The spins form alternating (110) layers, 3.8 Å apart.", "This is the lowest state found from nine collinear starts. The list's distances and energies, per Mn, are from rougher runs with fewer k-points, on the structure relaxed from parallel spins. With the two compared states relaxed and with the full k-points, this state lies 98 meV per Mn below parallel spins. The list leaves out further states, from −53 up."]}}